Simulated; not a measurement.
{"formula": "Zn2SnO4", "space_group": "Imma", "property": "point defect", "of": {"defect": "Cl on O's site", "site": ["O", "8h", 0, 0.0168, 0.2348]}, "method": {"name": "r²SCAN supercell at one k-point, searched from several starting structures in PBEsol, relaxed in VASP, given its energies by single points in our DFT code, corrected for its size, and set against HSE06's band edges", "program": "VASP 6.6.1 for the supercells' structures, with our DFT code for their energies, our DFT code for the band edges and the permittivity, and pydefect 0.10.1 for the correction", "known_error": "Twenty donors' levels were 0.15 eV from measured ones on average, but the seven deeper than 0.1 eV were 0.4 off and the worst 1.4; formation energies were 0.5 eV off for Schottky and Frenkel pairs, nearly all in halides, and a like calculation of neutral oxygen vacancies was 0.8 eV off. All those tests but the oxygen vacancies' had VASP's energies for the supercells, and not our DFT code's. The cells weren't relaxed again in our DFT code, which would usually change the energies only slightly."}, "notes": ["The remaining notes are on the crystal's structure and ground state.", "The gap of an oxide of Zn, Cd, In or tetravalent Sn in r²SCAN is often half the real one."], "caution": "Some of these results are doubtful; see the notes after them.", "values": {"host_band_gap_eV": 2.82, "stable_charges": [1, 0], "transition_levels": [{"charges": "+1/0", "above_valence_band_eV": 2.79, "below_conduction_band_eV": 0.03, "kind": "shallow donor"}], "formation_energy_with_fermi_level_at_valence_band_top_eV": {"+1": -1.25, "0": 1.53}, "formation_energy_with_fermi_level_in_mid_gap_eV": 0.15, "growth_for_these_energies": {"favours_the_defect": "most", "chemical_potentials_from_elements_at_0_K_eV": {"Cl": -1.84, "O": -2.8}, "in_equilibrium_with": ["the phases into which the crystal would decompose, in its place", "elemental Sn", "solid ZnCl₂ from the Materials Project"]}}, "structure": {"cell": {"a": 5.996, "b": 6.236, "c": 8.672}, "sites": [["Zn", "4c", 0.25, 0.25, 0.25], ["Zn", "4e", 0, 0.25, 0.641], ["Sn", "4a", 0, 0, 0], ["O", "8h", 0, 0.0168, 0.2348], ["O", "8i", 0.2332, 0.25, 0.0008]], "relaxed_in": "r²SCAN", "starting_structure": "a calculated one from the Materials Project"}, "ground_state": {"method": "r²SCAN", "program": "our DFT code", "energy_above_hull_meV_per_atom": 19, "magnetic_order": "none"}, "notes_on_the_results": {"notes": ["Charges from +1 to −1 were calculated, in a supercell of 84 atoms whose images lie 10.5 Å apart. There, at one mean-value k-point, away from Γ, VASP relaxed ten defect structures with PBEsol, and then, with r²SCAN, the best at each charge that the defect held. A relaxation stops, often at its first step in the second functional, once it is predicted to gain under 4 meV more in the first or 8 meV in the second, and that gain is counted. One that runs out of steps may have up to 50 meV left. The size correction (after Kumagai and Oba) uses a static permittivity of 10.7 to 11.2 by axis. Of two sites it is on the one that is lowest at a charge of +1, by 0.51 eV in PBEsol. Its other charges were started only there, and on another site its levels may differ.", "Aligned by the mean electrostatic potential, HSE06's valence-band top lies 0.95 eV below r²SCAN's, and its conduction-band bottom 0.29 eV above r²SCAN's, whose gap is 1.58 eV with the supercell's settings. These values leave out spin–orbit coupling, which hardly changes the ground state's gap. Unless it is said below, a deep level stays put while those edges move, so its depth changes by that edge's shift.", "The formation energies and levels are from single points in our DFT code with r²SCAN, at the same k-point, on the structures that VASP relaxed: the perfect cell's and the defect's at charges of +1 and −1. The elements' energies are our DFT code's too, as the chemical potentials are. The structures, the spins, the orbitals that decide which states count and the band masses are VASP's. So are r²SCAN's own gap and band edges above.", "The level (+1/0) is shallow: no deeper state of its electron was found by a search that began in PBEsol, and a hydrogen-like model with a calculated band mass of 0.25 free-electron masses binds it by roughly 0.029 eV.", "At a charge of +1, it has 3 Zn at 2.33 to 2.43 Å and 1 Sn at 2.50 Å, where O had 3 Zn at 1.98 to 2.09 Å and 1 Sn at 2.04 Å, and lies 0.3 Å off the site.", "These energies put the crystal 19 meV per atom above its competing phases of other formulas, which is within the functional's error, so it is taken as level with them, which narrows the chemical potentials' range or fixes them.", "At a charge of −1 the extra electrons spread widely from each of the search's usual starting structures that settled in PBEsol, whose conduction band lies too low. So four distorted starting structures were relaxed again at a k-point where that band lies 0.92 eV higher. The lowest structure that kept those electrons localised was relaxed in r²SCAN at the usual k-point, and kept them there too.", "With the Fermi level at the valence-band top, the formation energy is 6.13 eV at a charge of −1. By these runs that charge is never stable, and in a larger cell the defect may not keep it.", "Cl₂ and O₂ are taken as no richer than at 1000 K and 1 bar, and all else is at 0 K. With the Fermi level less than 1.25 eV above the valence-band top its energy is below zero, so it would form until it had pushed the Fermi level back.", "Only the nearest neighbours are listed, so longer bonds may be left out. HSE06 often makes so wide a gap too narrow, by a few tenths of an eV or, in the widest, by over 2 eV, so levels may lie further from one edge or both than is given, and one just inside the true gap may be missed. The edges' error also passes into the formation energies of charged states, and of those with a shallow or localised carrier.", "The remaining notes are on the crystal's structure and ground state.", "Learned potentials relaxed some other structures of this formula and put them higher, and DFT didn't calculate them, so one may still be lower."]}, "run_times": {"this_property": ["Our DFT code, r²SCAN single point, 4 runs: from 7 s (14 atoms, 4×4×4 k-mesh) to 53 s (84 atoms, 1 k-point, charged cell) on 4 vCPUs, summing to 2.0 min.", "Our DFT code, HSE06 single point (14 atoms, 4×4×4 k-mesh): 36 s on 16 vCPUs (AMD EPYC).", "Our DFT code, r²SCAN single point with band energies (14 atoms, 5×5×5 k-mesh, bands at 4 k-points): 9 s on 4 vCPUs (AMD EPYC).", "Our DFT code, r²SCAN DFPT Γ-point phonons, permittivity and Born charges with their ground state (14 atoms, 5×5×5 k-mesh, further k-points of its own for the field's response): 59 s on 16 vCPUs (AMD EPYC).", "pydefect, finite-size charge corrections, 11 runs: 2 to 3 s each on 4 vCPUs (AMD EPYC), summing to 26 s.", "Its runs, timed or not, include those on the perfect crystal, and any on an element, but not those behind its hull of competing phases."]}}